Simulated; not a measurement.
{"conductor": "Ru (hcp)", "boundary": "(10-12)[1-210] symmetric tilt boundary", "disorientation_deg": 85, "guest": "Mo", "series": ["The resistance that guests add to the (10-12)[1-210] symmetric tilt boundary of Ru (hcp)", "The resistance that Mo adds to conductors' grain boundaries"], "method": "Landauer transmission at zero bias between two semi-infinite perfect crystals, from plane-wave PAW DFT in our DFT code, in r²SCAN, PBEsol and LAK (the meta-GGA of Lebeda, Aschebrock and Kümmel), all on one structure. The junction's potential comes from a slab of 62 atoms, with about 15 Å or more of each crystal, k-points that span 38 Å or more, a Gaussian smearing of 0.1 eV and no search for lower electronic states. Each crystal's potential comes from a bulk run of its own. The plane waves fade out smoothly around 450 eV in r²SCAN, 360 eV in PBEsol and 570 eV in LAK. The conductance per area, G, is averaged over the electrons' energies at 300 K, with the atoms at rest, and is summed over 1,428 inequivalent k-points in r²SCAN, which the program refined. With G₁ and G₂ the perfect crystals' ballistic conductances, the specific resistance is 1/G − (1/G₁ + 1/G₂)/2, a formula that takes the arriving electrons' directions to be randomised. 1 fΩ m² is 10⁻¹⁵ Ω m². Those sizes and methods are of the cell with 5.84 guests per nm². The clean boundary has the same cutoffs, in its own repeat.", "structure_found_by": "The clean boundary is flat, ordered and at 0 K. 2,447 trials on interatomic potentials, ranked by the learned potential PET-MAD, proposed its forms. r²SCAN relaxed the best in a periodic bicrystal, whose boundaries are about 13 Å apart, and this is the lowest that ended soundly, or the simplest that ties with it. It was then set between two perfect crystals at r²SCAN's lattice, which were held at the offset of that bicrystal's grains, and r²SCAN relaxed the 19 Å between them again, in a slab with about 7 Å or more of each. At 1.46 guests per nm², a learned potential proposed the guest's sites, r²SCAN relaxed 6 of them, and the lowest sound one was taken. Each denser cell starts from that site in a smaller repeat, with no new search, so it needn't be the lowest form at its coverage, and whether it would form wasn't calculated. Every cell was relaxed as a bicrystal with guests at one of its two boundaries, whose grains could part and slide, and then between perfect crystals as the clean one was. The guests are an ordered array, and not a random one. The dilute guest had no moment over 0.1 μB, so no cell has spin.", "tests": "On 15 ordered grain boundaries in 11 conductors, 25 Å of each crystal in the slab changed the resistance by at most 0.5%. Relaxing a region about 10 Å thicker around each of those boundaries changed its resistance by at most 2%. As a second code, SIESTA with TBtrans repeated 200 of our smaller ordered boundaries in PBEsol, on the same structures and by the same formula. Of those, 95 had a guest, and 183 were drawn at random. It gave no result on 2 more. Our DFT code's whole resistance differed from SIESTA's by a median 1.3%, and by at most 20%. In seven null tests, in which the guest was the host's own atom in a shaken supercell, the resistance came within 1.5% of the clean boundary's, and our margin for a real change is twice that. Without the refined run, what the guests add in the main method moved by a median 0.2% of the clean boundary's resistance, and by at most 3%, in 51 cells of 19 cases. A null test at copper's coherent twin was then 3.6% off, so without that run the margin is 7% at a boundary that reflects under a tenth.", "lab_check": "We found no usable measurement of what a known amount of an impurity adds to a boundary's resistance. On elemental metals' clean boundaries this method missed its lab check, as in earlier studies, since real polycrystals resisted up to several times as much.", "the_dilute_site": {"about": "In r²SCAN, PBEsol and RPBE, on r²SCAN's structures, scaled to each method's lattice, at a fixed length and at 0 K. A negative energy favours the boundary over the guest's lowest site in the bulk. In 20 tests, twice the area moved such an energy by about 0.04 eV on average (3 to 6% of the mean size), and by 0.2 eV at most. The lab check above isn't of these energies.", "sort": "in place of Ru", "distance_from_the_boundary's_plane_A": 0.0, "segregation_energy_eV": {"r²SCAN": -0.26, "PBEsol": -0.28, "RPBE": -0.23}}, "by_coverage": [{"guests_per_nm2": 1.46, "guests'_spacing_along_their_rows_and_between_those_A": [8.3, 8.2], "doubts": ["Some of these results are doubtful; see the notes after them."], "results": {"r²SCAN": {"specific_resistance_fOhm_m2": 0.546, "conductance_per_fOhm_m2": 0.8932, "perfect_crystal's_ballistic_conductance_per_fOhm_m2": 1.74, "percent_of_channels_reflected": 48.8, "program's_estimate_of_the_k_sum's_error_in_the_conductance_percent": 0.8}, "PBEsol": {"specific_resistance_fOhm_m2": 0.546, "conductance_per_fOhm_m2": 0.8908, "perfect_crystal's_ballistic_conductance_per_fOhm_m2": 1.73, "percent_of_channels_reflected": 48.6, "program's_estimate_of_the_k_sum's_error_in_the_conductance_percent": 0.8}, "LAK": {"specific_resistance_fOhm_m2": 0.552, "conductance_per_fOhm_m2": 0.89, "perfect_crystal's_ballistic_conductance_per_fOhm_m2": 1.75, "percent_of_channels_reflected": 49.1, "program's_estimate_of_the_k_sum's_error_in_the_conductance_percent": 0.9}}, "clean_boundary's_specific_resistance_fOhm_m2": {"r²SCAN": 0.544, "PBEsol": 0.544, "LAK": 0.55}, "added_resistance_fOhm_m2": {"r²SCAN": 0.002, "PBEsol": 0.002, "LAK": 0.002}, "added_as_percent_of_the_clean": {"r²SCAN": 0, "PBEsol": 0, "LAK": 0}, "agreement": "The change is within our margin of 3% in every method.", "in_r²SCAN": {"guest's_neighbours_within_1.25_times_its_shortest_bonds_A": {"Ru": [2.59, 2.69, 2.69, 2.7, 2.7, 2.7, 2.7, 2.92, 2.93, 2.93, 2.93, 2.94, 2.94]}, "widening_over_the_clean_boundary_A": 0.01, "grains'_slide_from_the_start_A": 0.0, "largest_change_in_a_distance_under_3.5_A_from_the_start_A": 0.0, "guest's_Bader_charge_e": 0.84}, "notes_on_the_results": {"doubts": ["In r²SCAN and PBEsol and LAK this cell or the clean one lacks the second, refined self-consistent run, so their difference is less sure.", "In the transmission's longer slab r²SCAN leaves a force of 0.13 eV/Å on a relaxed atom."]}}, {"guests_per_nm2": 2.92, "guests'_spacing_along_their_rows_and_between_those_A": [5.4, 6.3], "doubts": ["Some of these results are doubtful; see the notes after them."], "results": {"r²SCAN": {"specific_resistance_fOhm_m2": 0.538, "conductance_per_fOhm_m2": 0.898, "perfect_crystal's_ballistic_conductance_per_fOhm_m2": 1.74, "percent_of_channels_reflected": 48.4, "program's_estimate_of_the_k_sum's_error_in_the_conductance_percent": 0.8}, "PBEsol": {"specific_resistance_fOhm_m2": 0.537, "conductance_per_fOhm_m2": 0.8966, "perfect_crystal's_ballistic_conductance_per_fOhm_m2": 1.73, "percent_of_channels_reflected": 48.2, "program's_estimate_of_the_k_sum's_error_in_the_conductance_percent": 0.8}, "LAK": {"specific_resistance_fOhm_m2": 0.544, "conductance_per_fOhm_m2": 0.895, "perfect_crystal's_ballistic_conductance_per_fOhm_m2": 1.75, "percent_of_channels_reflected": 48.7, "program's_estimate_of_the_k_sum's_error_in_the_conductance_percent": 0.9}}, "clean_boundary's_specific_resistance_fOhm_m2": {"r²SCAN": 0.544, "PBEsol": 0.544, "LAK": 0.55}, "added_resistance_fOhm_m2": {"r²SCAN": -0.006, "PBEsol": -0.007, "LAK": -0.006}, "added_as_percent_of_the_clean": {"r²SCAN": -1, "PBEsol": -1, "LAK": -1}, "agreement": "The change is within our margin of 3% in every method.", "in_r²SCAN": {"guest's_neighbours_within_1.25_times_its_shortest_bonds_A": {"Ru": [2.58, 2.7, 2.7, 2.7, 2.7, 2.7, 2.7, 2.92, 2.92, 2.93, 2.93, 2.94, 2.94]}, "widening_over_the_clean_boundary_A": 0.02, "grains'_slide_from_the_start_A": 0.0, "largest_change_in_a_distance_under_3.5_A_from_the_start_A": 0.05, "guest's_Bader_charge_e": 0.84}, "notes_on_the_results": {"doubts": ["In r²SCAN and PBEsol and LAK this cell or the clean one lacks the second, refined self-consistent run, so their difference is less sure.", "In the transmission's longer slab r²SCAN leaves a force of 0.13 eV/Å on a relaxed atom."]}}, {"guests_per_nm2": 5.84, "guests'_spacing_along_their_rows_and_between_those_A": [2.7, 6.3], "doubts": ["Some of these results are doubtful; see the notes after them."], "results": {"r²SCAN": {"specific_resistance_fOhm_m2": 0.536, "conductance_per_fOhm_m2": 0.9006, "perfect_crystal's_ballistic_conductance_per_fOhm_m2": 1.74, "percent_of_channels_reflected": 48.2, "program's_estimate_of_the_k_sum's_error_in_the_conductance_percent": 0.7}, "PBEsol": {"specific_resistance_fOhm_m2": 0.536, "conductance_per_fOhm_m2": 0.8979, "perfect_crystal's_ballistic_conductance_per_fOhm_m2": 1.73, "percent_of_channels_reflected": 48.1, "program's_estimate_of_the_k_sum's_error_in_the_conductance_percent": 0.7}, "LAK": {"specific_resistance_fOhm_m2": 0.542, "conductance_per_fOhm_m2": 0.8972, "perfect_crystal's_ballistic_conductance_per_fOhm_m2": 1.75, "percent_of_channels_reflected": 48.6, "program's_estimate_of_the_k_sum's_error_in_the_conductance_percent": 0.7}}, "clean_boundary's_specific_resistance_fOhm_m2": {"r²SCAN": 0.544, "PBEsol": 0.544, "LAK": 0.55}, "added_resistance_fOhm_m2": {"r²SCAN": -0.008, "PBEsol": -0.008, "LAK": -0.008}, "added_as_percent_of_the_clean": {"r²SCAN": -2, "PBEsol": -1, "LAK": -2}, "agreement": "The change is within our margin of 3% in every method.", "in_r²SCAN": {"guest's_neighbours_within_1.25_times_its_shortest_bonds_A": {"Ru": [2.57, 2.75, 2.75, 2.75, 2.75, 2.9, 2.9, 2.9, 2.9, 2.95, 2.95], "Mo": [2.7, 2.7]}, "widening_over_the_clean_boundary_A": 0.05, "grains'_slide_from_the_start_A": 0.01, "largest_change_in_a_distance_under_3.5_A_from_the_start_A": 0.07, "guest's_Bader_charge_e": 0.69}, "notes_on_the_results": {"doubts": ["In r²SCAN and PBEsol and LAK this cell or the clean one lacks the second, refined self-consistent run, so their difference is less sure.", "In the transmission's longer slab r²SCAN leaves a force of 0.13 eV/Å on a relaxed atom."]}}], "the_boundary": {"about": "In r²SCAN, for the clean boundary in the periodic bicrystal. A bond joins atoms within 3.24 Å. An atom is disturbed if its neighbours lie, as a root mean square, over a tenth of the shortest bond from their places in either grain.", "lattice_constants_A": [2.704, 2.704, 4.262], "energy_J_m2": 0.97, "excess_volume_A3_per_A2": 0.09, "repeat's_area_A2": 17.1, "the_boundary's_plane_is": "a mirror", "disturbed_atoms_per_nm2": 11.7, "net_bonds_missing_per_nm2": 0.0, "shortest_distances_A": {"bicrystal": {"Ru–Ru": 2.53}, "bulk": {"Ru–Ru": 2.64}}}, "structure_at_5.84_guests_per_nm2": {"guest's_place_among_the_atoms_between_counted_from_0": 12, "repeat_in_the_plane_A": [[2.7041, 0.0, 0.0], [0.0, 6.3328, 0.0]], "lower_crystal": {"fills_the_heights_below_A": 3.199, "vectors_A": [[-2.7041, 0.0, 0.0], [0.0, -6.3328, 0.0], [1.352, 1.732, 1.5762]], "atoms_A": [["Ru", 0.0, 4.464, 6.089], ["Ru", 1.352, 3.607, 8.19]]}, "atoms_between_A": [["Ru", 0.0, 4.747, 3.459], ["Ru", 1.352, 2.74, 4.516], ["Ru", 1.352, 0.154, 5.029], ["Ru", 0.0, 4.466, 6.081], ["Ru", 0.0, 1.873, 6.625], ["Ru", 1.352, 6.201, 7.665], ["Ru", 1.352, 3.605, 8.176], ["Ru", 0.0, 1.598, 9.24], ["Ru", 0.0, 5.359, 9.785], ["Ru", 1.352, 3.379, 10.764], ["Ru", 1.352, 0.677, 11.347], ["Ru", 0.0, 2.472, 12.719], ["Mo", 0.0, 5.041, 12.719], ["Ru", 1.352, 0.676, 14.091], ["Ru", 1.352, 3.378, 14.674], ["Ru", 0.0, 5.358, 15.653], ["Ru", 0.0, 1.597, 16.198], ["Ru", 1.352, 3.603, 17.262], ["Ru", 1.352, 6.199, 17.774], ["Ru", 0.0, 1.871, 18.813], ["Ru", 0.0, 4.463, 19.357], ["Ru", 1.352, 0.151, 20.409], ["Ru", 1.352, 2.737, 20.922], ["Ru", 0.0, 4.744, 21.979]], "upper_crystal": {"fills_the_heights_above_A": 22.239, "vectors_A": [[2.7041, 0.0, 0.0], [0.0, 6.3328, 0.0], [-1.352, -1.732, 1.5762]], "atoms_A": [["Ru", 0.0, 1.871, 18.824], ["Ru", -1.352, 2.728, 20.926]]}}, "run_times": ["r²SCAN relaxation between two leads, in our DFT code, 2 runs (42 atoms): 48 to 107 s each on 16 vCPUs (AMD EPYC).", "r²SCAN relaxation of a bicrystal and its third vector, in our DFT code (128 atoms): 305 s on 32 vCPUs (Intel Xeon).", "r²SCAN relaxation of a bicrystal and its third vector, in our DFT code (128 atoms): 11 s on one H200.", "r²SCAN relaxation between two leads, in our DFT code (168 atoms): 23 s on one H100.", "r²SCAN transmission in our DFT code, 2 runs (124 to 248 atoms): 143 to 420 s each on one H100.", "PBEsol transmission in our DFT code, 2 runs (124 to 248 atoms): 126 to 368 s each on one H100.", "LAK transmission in our DFT code, 2 runs (124 to 248 atoms): 148 to 408 s each on one H100.", "r²SCAN transmission in our DFT code, 2 runs (62 atoms): 333 to 2,851 s each on 16 vCPUs (AMD EPYC, Intel Xeon).", "PBEsol transmission in our DFT code, 2 runs (62 atoms): 295 to 2,679 s each on 16 vCPUs (AMD EPYC, Intel Xeon).", "LAK transmission in our DFT code, 2 runs (62 atoms): 379 to 3,141 s each on 16 vCPUs (AMD EPYC, Intel Xeon).", "r²SCAN relaxation of a bicrystal and its third vector, in our DFT code, 4 runs (32 to 64 atoms): 30 to 210 s each on 16 vCPUs (AMD EPYC, Intel Xeon).", "r²SCAN relaxation between two leads, in our DFT code (84 atoms): 65 s on 32 vCPUs (AMD EPYC)."]}